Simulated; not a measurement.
{"formula": "Ba3Al2", "space_group": "Cmmm", "property": "plasma frequency and Fermi velocity", "method": {"name": "r²SCAN", "program": "The DFT code and BoltzTraP2 26.3.1", "known_error": "In our tests on 28 metals, its plasma frequencies missed the measured ones by 13% in the median and were mostly too high, most of all in the magnets Fe and FeSn, at 1.7 and 2.6 times the measured."}, "notes": ["BoltzTraP2 interpolated the bands from 1112 irreducible k-points. The sums over the Fermi surface are at 300 K, without spin–orbit coupling. The plasma frequency is Drude's, unscreened. All electrons are taken to have one mean free path λ, which isn't calculated. Correlations that make electrons heavier are left out.", "These are the figures of the magnetic order that is given, and can change much with that order."], "caution": "The crystal's structure or ground state is in some doubt; see the notes after the results.", "values": {"plasma_frequency_eV": 2.23, "rms_fermi_velocity_1e5_m_per_s": 3.26, "resistivity_times_mean_free_path_1e-16_ohm_m2": 35.2, "lowest_plasma_frequency_eV": 1.87, "highest_plasma_frequency_eV": 2.63, "resistivity_times_mean_free_path_along_best_axis_1e-16_ohm_m2": 24.4, "resistivity_times_mean_free_path_along_worst_axis_1e-16_ohm_m2": 45.9, "spin_polarisation_of_current_percent": -21}, "structure": {"cell": {"a": 4.683, "b": 17.449, "c": 5.335}, "sites": [["Ba", "2a", 0, 0, 0], ["Ba", "4j", 0, 0.3503, 0.5], ["Al", "4i", 0, 0.2136, 0]], "relaxed_in": "r²SCAN", "starting_structure": "a calculated one from the Alexandria database"}, "ground_state": {"method": "r²SCAN", "program": "dft", "energy_above_hull_meV_per_atom": null, "magnetic_order": "ferromagnetic", "kind_of_order_is_decided_in_this_method": false}, "notes_on_the_results": {"notes": ["The plasma frequency is 2.63 eV along a, 2.11 along b and 1.87 along c, with a root mean square of 2.23.", "The resistivity times λ is 24.4 × 10⁻¹⁶ Ω m² along a, 44.7 along b and 45.9 along c, with a harmonic mean of 35.2.", "The mean plasma frequency is 1.40 eV for the majority spin and 1.73 eV for the minority spin, which add in squares. In these sums the two spins have 0.34 and 0.44 states per eV and atom, with root-mean-square velocities of 3.10 and 3.39 × 10⁵ m/s. With one relaxation time, the current's spin polarisation is 21%, in favour of the minority spin.", "The remaining notes are on the crystal's structure and ground state.", "The magnetic order is undecided, since no order with opposed spins was tried. DFT often gives a metal weak moments that the real one lacks, so this one's may not be real."]}, "run_times": {"this_property": ["r²SCAN single point with band energies, 7 runs (5 atoms, 450 k-points, spin-polarised): from 20 s (bands at 320 k-points) to 31 s (bands at 84 k-points) on 16 vCPUs, summing to 2.9 min.", "BoltzTraP2, band interpolation and Boltzmann transport, 4 runs (5 atoms, 8 bands): from 2 s (84 irreducible k-points) to 6 s (1,112 irreducible k-points) on 4 vCPUs (AMD EPYC), summing to 16 s.", "Together these used 48 vCPU-minutes."]}}